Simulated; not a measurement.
{"series": "Pairs of H in oxygen vacancies in amorphous In–Ga–Zn oxide (In:Ga:Zn = 2:1:1)", "what_changes": "the site, named by the metals about the O that was taken out", "about": "These values are gathered from the members' own records, and the series may have further members that aren't given here. A pair of members is compared in the methods that have both. The methods disagree on it if two put it in opposite orders, each by more than any stated margin, and it's otherwise too close to tell if one is within that margin. Signs are counted likewise. A percentage is null where the mean size is within the margin. Agreement between methods doesn't show that they're right.", "quantities": [{"quantity": "the level (+2/0) from the conduction edge, in eV", "methods_and_checks": ["Plane-wave PAW DFT, in periodic amorphous cells of about 72 metal atoms that a learned potential quenched and r²SCAN relaxed. r²SCAN found the structures, and the hybrids are single points there. DD-PBE0 has 1/ε∞ of exact exchange, and HISS is a double range-separated hybrid. \"HSE06, relaxed\" is no single point, but has each structure converged again in HSE06. At each charge DFT relaxed starting structures about the site, and for a full shell that stayed there a learned potential proposed more. The lowest form at the site was taken, which needn't be the lowest in the cell. Where hops were searched, it then settled, step by step, into any lower minimum that it reaches with its electrons kept, either over less than 0.2 eV or, if that minimum is no hop away, by a way no higher than its lowest hop. Values are for the settled form unless they say otherwise. At charge 0 only forms with both H on metals were searched, and others may lie lower. At +2, which was searched less widely, the pair is H₂, or one H on metal with a hydroxyl near it. A formation energy has the Fermi level at the conduction edge, counts O from ½O₂ and H from ½H₂ at rest, and has Kumagai and Oba's correction for a charge's images. A level (q/q′) is the Fermi level at which those charges tie. Levels are counted from the same method's conduction edge in the perfect cell, with its atoms at rest, so a negative one is in the gap and a positive one in the band. A site that has no such form, as one that traps nothing, has no value. From each method's conduction edge, 29 levels lay on average 0.57 eV higher in r²SCAN than in the RPA with G₀W₀'s edge, and 0.40 higher in HSE06 (19 and 14% of G₀W₀'s gap). DD-PBE0's and HISS's differed from the RPA's by 2 and 5% of it (root mean squares), though their gaps are 17% wider. In a larger sample r²SCAN's offset from the RPA was about 60% greater in Ga₂O₃ than in In-rich films, and HSE06's 35% (from seven and eight levels), so both probably understate a fall in levels with Ga. Shallow forms may ionise in a larger cell, and are commonest in films with little Ga. We found no measured thermodynamic level or formation energy of this defect in an amorphous film, so those and their trends with composition are unchecked. HSE06's gap of amorphous InGaZnO₄ is 21% under measured ones, and DD-PBE0's and HISS's are 8 to 9% over."], "members": [{"member": "cell 1, site 106 (In4)", "r²SCAN": 0.55, "HSE06": 0.41, "DD-PBE0": 0.04, "HISS": 0.05, "HSE06, relaxed": 0.38}, {"member": "cell 2, site 107 (In3Zn)", "r²SCAN": 0.68, "HSE06": 0.55, "DD-PBE0": 0.18, "HISS": 0.22, "HSE06, relaxed": 0.51}, {"member": "cell 3, site 146 (InGaZn)", "r²SCAN": 1.15, "HSE06": 1.02, "DD-PBE0": 0.64, "HISS": 0.63, "HSE06, relaxed": 0.95}, {"member": "cell 4, site 132 (InGaZn2)", "r²SCAN": 0.78, "HSE06": 0.6, "DD-PBE0": 0.23, "HISS": 0.2, "HSE06, relaxed": 0.54}, {"member": "cell 5, site 77 (In2Zn2)", "r²SCAN": 0.6, "HSE06": 0.42, "DD-PBE0": 0.04, "HISS": 0.03, "HSE06, relaxed": 0.4}, {"member": "cell 6, site 131 (In3)", "r²SCAN": 0.97, "HSE06": 0.82, "DD-PBE0": 0.46, "HISS": 0.47, "HSE06, relaxed": 0.79}, {"member": "cell 7, site 160 (Ga2Zn)", "r²SCAN": 0.87, "HSE06": 0.67, "DD-PBE0": 0.3, "HISS": 0.28, "HSE06, relaxed": 0.64}, {"member": "cell 8, site 147 (InGa2Zn)", "r²SCAN": 0.86, "HSE06": 0.68, "DD-PBE0": 0.3, "HISS": 0.23, "HSE06, relaxed": 0.65}], "agreement": {"margin": 0.05, "all methods": {"on_each_member's_sign": {"agree": 6, "disagree": 0, "too_close_to_tell": 2}, "on_each_pair's_order": {"agree": 23, "disagree": 0, "too_close_to_tell": 5}}, "HSE06 against r²SCAN": {"on_each_member's_sign": {"agree": 8, "disagree": 0}, "on_each_pair's_order": {"agree": 25, "disagree": 0, "too_close_to_tell": 3}, "mean_difference": -0.161, "mean_absolute_difference_as_percent_of_the_mean_size": 20.0, "mean_absolute_difference_in_changes_between_members_as_percent_of_their_mean_size": 13.3}, "DD-PBE0 against r²SCAN": {"on_each_member's_sign": {"agree": 6, "disagree": 0, "too_close_to_tell": 2}, "on_each_pair's_order": {"agree": 25, "disagree": 0, "too_close_to_tell": 3}, "mean_difference": -0.534, "mean_absolute_difference_as_percent_of_the_mean_size": 66.1, "mean_absolute_difference_in_changes_between_members_as_percent_of_their_mean_size": 13.9}, "HISS against r²SCAN": {"on_each_member's_sign": {"agree": 6, "disagree": 0, "too_close_to_tell": 2}, "on_each_pair's_order": {"agree": 23, "disagree": 0, "too_close_to_tell": 5}, "mean_difference": -0.544, "mean_absolute_difference_as_percent_of_the_mean_size": 67.3, "mean_absolute_difference_in_changes_between_members_as_percent_of_their_mean_size": 28.8}, "HSE06, relaxed against r²SCAN": {"on_each_member's_sign": {"agree": 8, "disagree": 0}, "on_each_pair's_order": {"agree": 25, "disagree": 0, "too_close_to_tell": 3}, "mean_difference": -0.2, "mean_absolute_difference_as_percent_of_the_mean_size": 24.8, "mean_absolute_difference_in_changes_between_members_as_percent_of_their_mean_size": 13.1}}}, {"quantity": "the level (+2/0) from the conduction edge once each charge has made the most downhill of its lowest few hops, if any, in eV", "methods_and_checks": ["Plane-wave PAW DFT, in periodic amorphous cells of about 72 metal atoms that a learned potential quenched and r²SCAN relaxed. r²SCAN found the structures, and the hybrids are single points there. DD-PBE0 has 1/ε∞ of exact exchange, and HISS is a double range-separated hybrid. \"HSE06, relaxed\" is no single point, but has each structure converged again in HSE06. At each charge DFT relaxed starting structures about the site, and for a full shell that stayed there a learned potential proposed more. The lowest form at the site was taken, which needn't be the lowest in the cell. Where hops were searched, it then settled, step by step, into any lower minimum that it reaches with its electrons kept, either over less than 0.2 eV or, if that minimum is no hop away, by a way no higher than its lowest hop. Values are for the settled form unless they say otherwise. At charge 0 only forms with both H on metals were searched, and others may lie lower. At +2, which was searched less widely, the pair is H₂, or one H on metal with a hydroxyl near it. A formation energy has the Fermi level at the conduction edge, counts O from ½O₂ and H from ½H₂ at rest, and has Kumagai and Oba's correction for a charge's images. A level (q/q′) is the Fermi level at which those charges tie. Levels are counted from the same method's conduction edge in the perfect cell, with its atoms at rest, so a negative one is in the gap and a positive one in the band. A site that has no such form, as one that traps nothing, has no value. From each method's conduction edge, 29 levels lay on average 0.57 eV higher in r²SCAN than in the RPA with G₀W₀'s edge, and 0.40 higher in HSE06 (19 and 14% of G₀W₀'s gap). DD-PBE0's and HISS's differed from the RPA's by 2 and 5% of it (root mean squares), though their gaps are 17% wider. In a larger sample r²SCAN's offset from the RPA was about 60% greater in Ga₂O₃ than in In-rich films, and HSE06's 35% (from seven and eight levels), so both probably understate a fall in levels with Ga. Shallow forms may ionise in a larger cell, and are commonest in films with little Ga. We found no measured thermodynamic level or formation energy of this defect in an amorphous film, so those and their trends with composition are unchecked. HSE06's gap of amorphous InGaZnO₄ is 21% under measured ones, and DD-PBE0's and HISS's are 8 to 9% over."], "members": [{"member": "cell 1, site 106 (In4)", "r²SCAN": 0.29, "HSE06": 0.12, "DD-PBE0": -0.24, "HISS": -0.16, "HSE06, relaxed": 0.09}, {"member": "cell 2, site 107 (In3Zn)", "r²SCAN": 0.66, "HSE06": 0.47, "DD-PBE0": 0.11, "HISS": 0.19, "HSE06, relaxed": 0.43}, {"member": "cell 3, site 146 (InGaZn)", "r²SCAN": 1.15, "HSE06": 1.02, "DD-PBE0": 0.64, "HISS": 0.63, "HSE06, relaxed": 0.95}, {"member": "cell 4, site 132 (InGaZn2)", "r²SCAN": 0.78, "HSE06": 0.6, "DD-PBE0": 0.23, "HISS": 0.2, "HSE06, relaxed": 0.54}, {"member": "cell 5, site 77 (In2Zn2)", "r²SCAN": 0.6, "HSE06": 0.42, "DD-PBE0": 0.04, "HISS": 0.03, "HSE06, relaxed": 0.4}, {"member": "cell 6, site 131 (In3)", "r²SCAN": 0.8, "HSE06": 0.69, "DD-PBE0": 0.34, "HISS": 0.45, "HSE06, relaxed": 0.65}, {"member": "cell 7, site 160 (Ga2Zn)", "r²SCAN": 0.87, "HSE06": 0.67, "DD-PBE0": 0.3, "HISS": 0.28, "HSE06, relaxed": 0.64}, {"member": "cell 8, site 147 (InGa2Zn)", "r²SCAN": 0.82, "HSE06": 0.67, "DD-PBE0": 0.3, "HISS": 0.28, "HSE06, relaxed": 0.64}], "agreement": {"margin": 0.05, "all methods": {"on_each_member's_sign": {"agree": 6, "disagree": 1, "too_close_to_tell": 1}, "on_each_pair's_order": {"agree": 21, "disagree": 1, "too_close_to_tell": 6}}, "HSE06 against r²SCAN": {"on_each_member's_sign": {"agree": 8, "disagree": 0}, "on_each_pair's_order": {"agree": 22, "disagree": 0, "too_close_to_tell": 6}, "mean_difference": -0.164, "mean_absolute_difference_as_percent_of_the_mean_size": 21.9, "mean_absolute_difference_in_changes_between_members_as_percent_of_their_mean_size": 13.1}, "DD-PBE0 against r²SCAN": {"on_each_member's_sign": {"agree": 6, "disagree": 1, "too_close_to_tell": 1}, "on_each_pair's_order": {"agree": 23, "disagree": 0, "too_close_to_tell": 5}, "mean_difference": -0.531, "mean_absolute_difference_as_percent_of_the_mean_size": 71.2, "mean_absolute_difference_in_changes_between_members_as_percent_of_their_mean_size": 14.4}, "HISS against r²SCAN": {"on_each_member's_sign": {"agree": 6, "disagree": 1, "too_close_to_tell": 1}, "on_each_pair's_order": {"agree": 22, "disagree": 1, "too_close_to_tell": 5}, "mean_difference": -0.509, "mean_absolute_difference_as_percent_of_the_mean_size": 68.2, "mean_absolute_difference_in_changes_between_members_as_percent_of_their_mean_size": 33.7}, "HSE06, relaxed against r²SCAN": {"on_each_member's_sign": {"agree": 8, "disagree": 0}, "on_each_pair's_order": {"agree": 22, "disagree": 0, "too_close_to_tell": 6}, "mean_difference": -0.204, "mean_absolute_difference_as_percent_of_the_mean_size": 27.3, "mean_absolute_difference_in_changes_between_members_as_percent_of_their_mean_size": 12.3}}}, {"quantity": "the formation energy at charge +2, in eV", "methods_and_checks": ["Plane-wave PAW DFT, in periodic amorphous cells of about 72 metal atoms that a learned potential quenched and r²SCAN relaxed. r²SCAN found the structures, and the hybrids are single points there. DD-PBE0 has 1/ε∞ of exact exchange, and HISS is a double range-separated hybrid. \"HSE06, relaxed\" is no single point, but has each structure converged again in HSE06. At each charge DFT relaxed starting structures about the site, and for a full shell that stayed there a learned potential proposed more. The lowest form at the site was taken, which needn't be the lowest in the cell. Where hops were searched, it then settled, step by step, into any lower minimum that it reaches with its electrons kept, either over less than 0.2 eV or, if that minimum is no hop away, by a way no higher than its lowest hop. Values are for the settled form unless they say otherwise. At charge 0 only forms with both H on metals were searched, and others may lie lower. At +2, which was searched less widely, the pair is H₂, or one H on metal with a hydroxyl near it. A formation energy has the Fermi level at the conduction edge, counts O from ½O₂ and H from ½H₂ at rest, and has Kumagai and Oba's correction for a charge's images. A level (q/q′) is the Fermi level at which those charges tie. Levels are counted from the same method's conduction edge in the perfect cell, with its atoms at rest, so a negative one is in the gap and a positive one in the band. A site that has no such form, as one that traps nothing, has no value. From each method's conduction edge, 29 levels lay on average 0.57 eV higher in r²SCAN than in the RPA with G₀W₀'s edge, and 0.40 higher in HSE06 (19 and 14% of G₀W₀'s gap). DD-PBE0's and HISS's differed from the RPA's by 2 and 5% of it (root mean squares), though their gaps are 17% wider. In a larger sample r²SCAN's offset from the RPA was about 60% greater in Ga₂O₃ than in In-rich films, and HSE06's 35% (from seven and eight levels), so both probably understate a fall in levels with Ga. Shallow forms may ionise in a larger cell, and are commonest in films with little Ga. We found no measured thermodynamic level or formation energy of this defect in an amorphous film, so those and their trends with composition are unchecked. HSE06's gap of amorphous InGaZnO₄ is 21% under measured ones, and DD-PBE0's and HISS's are 8 to 9% over."], "members": [{"member": "cell 1, site 106 (In4)", "r²SCAN": 2.97, "HSE06": 3.21, "DD-PBE0": 3.96, "HISS": 4.25, "HSE06, relaxed": 3.27}, {"member": "cell 2, site 107 (In3Zn)", "r²SCAN": 2.86, "HSE06": 3.03, "DD-PBE0": 3.78, "HISS": 4.05, "HSE06, relaxed": 3.11}, {"member": "cell 3, site 146 (InGaZn)", "r²SCAN": 1.91, "HSE06": 2.05, "DD-PBE0": 2.78, "HISS": 2.93, "HSE06, relaxed": 2.19}, {"member": "cell 4, site 132 (InGaZn2)", "r²SCAN": 2.26, "HSE06": 2.58, "DD-PBE0": 3.33, "HISS": 3.64, "HSE06, relaxed": 2.68}, {"member": "cell 5, site 77 (In2Zn2)", "r²SCAN": 3.02, "HSE06": 3.21, "DD-PBE0": 3.97, "HISS": 4.22, "HSE06, relaxed": 3.23}, {"member": "cell 6, site 131 (In3)", "r²SCAN": 1.74, "HSE06": 1.8, "DD-PBE0": 2.52, "HISS": 2.59, "HSE06, relaxed": 1.87}, {"member": "cell 7, site 160 (Ga2Zn)", "r²SCAN": 1.95, "HSE06": 2.17, "DD-PBE0": 2.91, "HISS": 3.12, "HSE06, relaxed": 2.24}, {"member": "cell 8, site 147 (InGa2Zn)", "r²SCAN": 3.11, "HSE06": 3.29, "DD-PBE0": 4.06, "HISS": 4.42, "HSE06, relaxed": 3.35}], "agreement": {"margin": 0.05, "all methods": {"on_each_member's_sign": {"agree": 8, "disagree": 0}, "on_each_pair's_order": {"agree": 26, "disagree": 0, "too_close_to_tell": 2}}, "HSE06 against r²SCAN": {"on_each_member's_sign": {"agree": 8, "disagree": 0}, "on_each_pair's_order": {"agree": 26, "disagree": 0, "too_close_to_tell": 2}, "mean_difference": 0.19, "mean_absolute_difference_as_percent_of_the_mean_size": 7.7, "mean_absolute_difference_in_changes_between_members_as_percent_of_their_mean_size": 13.2}, "DD-PBE0 against r²SCAN": {"on_each_member's_sign": {"agree": 8, "disagree": 0}, "on_each_pair's_order": {"agree": 26, "disagree": 0, "too_close_to_tell": 2}, "mean_difference": 0.936, "mean_absolute_difference_as_percent_of_the_mean_size": 37.8, "mean_absolute_difference_in_changes_between_members_as_percent_of_their_mean_size": 14.6}, "HISS against r²SCAN": {"on_each_member's_sign": {"agree": 8, "disagree": 0}, "on_each_pair's_order": {"agree": 26, "disagree": 0, "too_close_to_tell": 2}, "mean_difference": 1.18, "mean_absolute_difference_as_percent_of_the_mean_size": 47.4, "mean_absolute_difference_in_changes_between_members_as_percent_of_their_mean_size": 29.3}, "HSE06, relaxed against r²SCAN": {"on_each_member's_sign": {"agree": 8, "disagree": 0}, "on_each_pair's_order": {"agree": 26, "disagree": 0, "too_close_to_tell": 2}, "mean_difference": 0.265, "mean_absolute_difference_as_percent_of_the_mean_size": 10.7, "mean_absolute_difference_in_changes_between_members_as_percent_of_their_mean_size": 14.1}}}, {"quantity": "the formation energy at charge 0, in eV", "methods_and_checks": ["Plane-wave PAW DFT, in periodic amorphous cells of about 72 metal atoms that a learned potential quenched and r²SCAN relaxed. r²SCAN found the structures, and the hybrids are single points there. DD-PBE0 has 1/ε∞ of exact exchange, and HISS is a double range-separated hybrid. \"HSE06, relaxed\" is no single point, but has each structure converged again in HSE06. At each charge DFT relaxed starting structures about the site, and for a full shell that stayed there a learned potential proposed more. The lowest form at the site was taken, which needn't be the lowest in the cell. Where hops were searched, it then settled, step by step, into any lower minimum that it reaches with its electrons kept, either over less than 0.2 eV or, if that minimum is no hop away, by a way no higher than its lowest hop. Values are for the settled form unless they say otherwise. At charge 0 only forms with both H on metals were searched, and others may lie lower. At +2, which was searched less widely, the pair is H₂, or one H on metal with a hydroxyl near it. A formation energy has the Fermi level at the conduction edge, counts O from ½O₂ and H from ½H₂ at rest, and has Kumagai and Oba's correction for a charge's images. A level (q/q′) is the Fermi level at which those charges tie. Levels are counted from the same method's conduction edge in the perfect cell, with its atoms at rest, so a negative one is in the gap and a positive one in the band. A site that has no such form, as one that traps nothing, has no value. From each method's conduction edge, 29 levels lay on average 0.57 eV higher in r²SCAN than in the RPA with G₀W₀'s edge, and 0.40 higher in HSE06 (19 and 14% of G₀W₀'s gap). DD-PBE0's and HISS's differed from the RPA's by 2 and 5% of it (root mean squares), though their gaps are 17% wider. In a larger sample r²SCAN's offset from the RPA was about 60% greater in Ga₂O₃ than in In-rich films, and HSE06's 35% (from seven and eight levels), so both probably understate a fall in levels with Ga. Shallow forms may ionise in a larger cell, and are commonest in films with little Ga. We found no measured thermodynamic level or formation energy of this defect in an amorphous film, so those and their trends with composition are unchecked. HSE06's gap of amorphous InGaZnO₄ is 21% under measured ones, and DD-PBE0's and HISS's are 8 to 9% over."], "members": [{"member": "cell 1, site 106 (In4)", "r²SCAN": 4.07, "HSE06": 4.02, "DD-PBE0": 4.04, "HISS": 4.34, "HSE06, relaxed": 4.03}, {"member": "cell 2, site 107 (In3Zn)", "r²SCAN": 4.23, "HSE06": 4.13, "DD-PBE0": 4.15, "HISS": 4.5, "HSE06, relaxed": 4.13}, {"member": "cell 3, site 146 (InGaZn)", "r²SCAN": 4.22, "HSE06": 4.08, "DD-PBE0": 4.07, "HISS": 4.18, "HSE06, relaxed": 4.09}, {"member": "cell 4, site 132 (InGaZn2)", "r²SCAN": 3.82, "HSE06": 3.77, "DD-PBE0": 3.79, "HISS": 4.05, "HSE06, relaxed": 3.77}, {"member": "cell 5, site 77 (In2Zn2)", "r²SCAN": 4.23, "HSE06": 4.05, "DD-PBE0": 4.06, "HISS": 4.28, "HSE06, relaxed": 4.04}, {"member": "cell 6, site 131 (In3)", "r²SCAN": 3.69, "HSE06": 3.44, "DD-PBE0": 3.43, "HISS": 3.54, "HSE06, relaxed": 3.45}, {"member": "cell 7, site 160 (Ga2Zn)", "r²SCAN": 3.68, "HSE06": 3.51, "DD-PBE0": 3.51, "HISS": 3.68, "HSE06, relaxed": 3.52}, {"member": "cell 8, site 147 (InGa2Zn)", "r²SCAN": 4.84, "HSE06": 4.65, "DD-PBE0": 4.66, "HISS": 4.87, "HSE06, relaxed": 4.65}], "agreement": {"margin": 0.05, "all methods": {"on_each_member's_sign": {"agree": 8, "disagree": 0}, "on_each_pair's_order": {"agree": 22, "disagree": 2, "too_close_to_tell": 4}}, "HSE06 against r²SCAN": {"on_each_member's_sign": {"agree": 8, "disagree": 0}, "on_each_pair's_order": {"agree": 23, "disagree": 0, "too_close_to_tell": 5}, "mean_difference": -0.141, "mean_absolute_difference_as_percent_of_the_mean_size": 3.4, "mean_absolute_difference_in_changes_between_members_as_percent_of_their_mean_size": 19.4}, "DD-PBE0 against r²SCAN": {"on_each_member's_sign": {"agree": 8, "disagree": 0}, "on_each_pair's_order": {"agree": 22, "disagree": 0, "too_close_to_tell": 6}, "mean_difference": -0.134, "mean_absolute_difference_as_percent_of_the_mean_size": 3.3, "mean_absolute_difference_in_changes_between_members_as_percent_of_their_mean_size": 21.7}, "HISS against r²SCAN": {"on_each_member's_sign": {"agree": 8, "disagree": 0}, "on_each_pair's_order": {"agree": 22, "disagree": 2, "too_close_to_tell": 4}, "mean_difference": 0.0825, "mean_absolute_difference_as_percent_of_the_mean_size": 3.2, "mean_absolute_difference_in_changes_between_members_as_percent_of_their_mean_size": 42.6}, "HSE06, relaxed against r²SCAN": {"on_each_member's_sign": {"agree": 8, "disagree": 0}, "on_each_pair's_order": {"agree": 23, "disagree": 0, "too_close_to_tell": 5}, "mean_difference": -0.138, "mean_absolute_difference_as_percent_of_the_mean_size": 3.4, "mean_absolute_difference_in_changes_between_members_as_percent_of_their_mean_size": 19.7}}}, {"quantity": "the energy of filling the same site's vacancy from H₂, from charge 0 to 0, for each H and with electrons at the conduction edge, in eV", "methods_and_checks": ["Plane-wave PAW DFT, in periodic amorphous cells of about 72 metal atoms that a learned potential quenched and r²SCAN relaxed. r²SCAN found the structures, and the hybrids are single points there. DD-PBE0 has 1/ε∞ of exact exchange, and HISS is a double range-separated hybrid. \"HSE06, relaxed\" is no single point, but has each structure converged again in HSE06. At each charge DFT relaxed starting structures about the site, and for a full shell that stayed there a learned potential proposed more. The lowest form at the site was taken, which needn't be the lowest in the cell. Where hops were searched, it then settled, step by step, into any lower minimum that it reaches with its electrons kept, either over less than 0.2 eV or, if that minimum is no hop away, by a way no higher than its lowest hop. Values are for the settled form unless they say otherwise. At charge 0 only forms with both H on metals were searched, and others may lie lower. At +2, which was searched less widely, the pair is H₂, or one H on metal with a hydroxyl near it. A formation energy has the Fermi level at the conduction edge, counts O from ½O₂ and H from ½H₂ at rest, and has Kumagai and Oba's correction for a charge's images. A level (q/q′) is the Fermi level at which those charges tie. Levels are counted from the same method's conduction edge in the perfect cell, with its atoms at rest, so a negative one is in the gap and a positive one in the band. A site that has no such form, as one that traps nothing, has no value. From each method's conduction edge, 29 levels lay on average 0.57 eV higher in r²SCAN than in the RPA with G₀W₀'s edge, and 0.40 higher in HSE06 (19 and 14% of G₀W₀'s gap). DD-PBE0's and HISS's differed from the RPA's by 2 and 5% of it (root mean squares), though their gaps are 17% wider. In a larger sample r²SCAN's offset from the RPA was about 60% greater in Ga₂O₃ than in In-rich films, and HSE06's 35% (from seven and eight levels), so both probably understate a fall in levels with Ga. Shallow forms may ionise in a larger cell, and are commonest in films with little Ga. We found no measured thermodynamic level or formation energy of this defect in an amorphous film, so those and their trends with composition are unchecked. HSE06's gap of amorphous InGaZnO₄ is 21% under measured ones, and DD-PBE0's and HISS's are 8 to 9% over."], "members": [{"member": "cell 1, site 106 (In4)", "r²SCAN": 0.13, "HSE06": 0.22, "DD-PBE0": 0.2, "HISS": 0.14, "HSE06, relaxed": 0.23}, {"member": "cell 2, site 107 (In3Zn)", "r²SCAN": 0.21, "HSE06": 0.32, "DD-PBE0": 0.3, "HISS": 0.25, "HSE06, relaxed": 0.33}, {"member": "cell 3, site 146 (InGaZn)", "r²SCAN": 0.32, "HSE06": 0.35, "DD-PBE0": 0.33, "HISS": 0.25, "HSE06, relaxed": 0.34}, {"member": "cell 5, site 77 (In2Zn2)", "r²SCAN": 0.05, "HSE06": 0.08, "DD-PBE0": 0.06, "HISS": -0.03, "HSE06, relaxed": 0.07}, {"member": "cell 6, site 131 (In3)", "r²SCAN": 0.49, "HSE06": 0.47, "DD-PBE0": 0.44, "HISS": 0.3, "HSE06, relaxed": 0.47}, {"member": "cell 7, site 160 (Ga2Zn)", "r²SCAN": -0.03, "HSE06": -0.05, "DD-PBE0": -0.08, "HISS": -0.23, "HSE06, relaxed": -0.05}, {"member": "cell 8, site 147 (InGa2Zn)", "r²SCAN": 0.27, "HSE06": 0.28, "DD-PBE0": 0.26, "HISS": 0.16, "HSE06, relaxed": 0.28}], "agreement": {"margin": 0.05, "all methods": {"on_each_member's_sign": {"agree": 5, "disagree": 0, "too_close_to_tell": 2}, "on_each_pair's_order": {"agree": 15, "disagree": 1, "too_close_to_tell": 5}}, "HSE06 against r²SCAN": {"on_each_member's_sign": {"agree": 5, "disagree": 0, "too_close_to_tell": 2}, "on_each_pair's_order": {"agree": 18, "disagree": 0, "too_close_to_tell": 3}, "mean_difference": 0.0329, "mean_absolute_difference_as_percent_of_the_mean_size": 20.7, "mean_absolute_difference_in_changes_between_members_as_percent_of_their_mean_size": 28.1}, "DD-PBE0 against r²SCAN": {"on_each_member's_sign": {"agree": 5, "disagree": 0, "too_close_to_tell": 2}, "on_each_pair's_order": {"agree": 18, "disagree": 0, "too_close_to_tell": 3}, "mean_difference": 0.01, "mean_absolute_difference_as_percent_of_the_mean_size": 19.3, "mean_absolute_difference_in_changes_between_members_as_percent_of_their_mean_size": 30.4}, "HISS against r²SCAN": {"on_each_member's_sign": {"agree": 5, "disagree": 0, "too_close_to_tell": 2}, "on_each_pair's_order": {"agree": 15, "disagree": 1, "too_close_to_tell": 5}, "mean_difference": -0.0857, "mean_absolute_difference_as_percent_of_the_mean_size": 46.7, "mean_absolute_difference_in_changes_between_members_as_percent_of_their_mean_size": 51.8}, "HSE06, relaxed against r²SCAN": {"on_each_member's_sign": {"agree": 5, "disagree": 0, "too_close_to_tell": 2}, "on_each_pair's_order": {"agree": 17, "disagree": 0, "too_close_to_tell": 4}, "mean_difference": 0.0329, "mean_absolute_difference_as_percent_of_the_mean_size": 20.7, "mean_absolute_difference_in_changes_between_members_as_percent_of_their_mean_size": 29.9}}}, {"quantity": "the energy of filling the same site's vacancy from H₂, from charge +2 to 0, for each H and with electrons at the conduction edge, in eV", "methods_and_checks": ["Plane-wave PAW DFT, in periodic amorphous cells of about 72 metal atoms that a learned potential quenched and r²SCAN relaxed. r²SCAN found the structures, and the hybrids are single points there. DD-PBE0 has 1/ε∞ of exact exchange, and HISS is a double range-separated hybrid. \"HSE06, relaxed\" is no single point, but has each structure converged again in HSE06. At each charge DFT relaxed starting structures about the site, and for a full shell that stayed there a learned potential proposed more. The lowest form at the site was taken, which needn't be the lowest in the cell. Where hops were searched, it then settled, step by step, into any lower minimum that it reaches with its electrons kept, either over less than 0.2 eV or, if that minimum is no hop away, by a way no higher than its lowest hop. Values are for the settled form unless they say otherwise. At charge 0 only forms with both H on metals were searched, and others may lie lower. At +2, which was searched less widely, the pair is H₂, or one H on metal with a hydroxyl near it. A formation energy has the Fermi level at the conduction edge, counts O from ½O₂ and H from ½H₂ at rest, and has Kumagai and Oba's correction for a charge's images. A level (q/q′) is the Fermi level at which those charges tie. Levels are counted from the same method's conduction edge in the perfect cell, with its atoms at rest, so a negative one is in the gap and a positive one in the band. A site that has no such form, as one that traps nothing, has no value. From each method's conduction edge, 29 levels lay on average 0.57 eV higher in r²SCAN than in the RPA with G₀W₀'s edge, and 0.40 higher in HSE06 (19 and 14% of G₀W₀'s gap). DD-PBE0's and HISS's differed from the RPA's by 2 and 5% of it (root mean squares), though their gaps are 17% wider. In a larger sample r²SCAN's offset from the RPA was about 60% greater in Ga₂O₃ than in In-rich films, and HSE06's 35% (from seven and eight levels), so both probably understate a fall in levels with Ga. Shallow forms may ionise in a larger cell, and are commonest in films with little Ga. We found no measured thermodynamic level or formation energy of this defect in an amorphous film, so those and their trends with composition are unchecked. HSE06's gap of amorphous InGaZnO₄ is 21% under measured ones, and DD-PBE0's and HISS's are 8 to 9% over."], "members": [{"member": "cell 1, site 106 (In4)", "r²SCAN": 0.09, "HSE06": -0.14, "DD-PBE0": -0.53, "HISS": -0.66, "HSE06, relaxed": -0.16}, {"member": "cell 2, site 107 (In3Zn)", "r²SCAN": 0.27, "HSE06": 0.18, "DD-PBE0": -0.2, "HISS": -0.22, "HSE06, relaxed": 0.14}, {"member": "cell 3, site 146 (InGaZn)", "r²SCAN": 0.78, "HSE06": 0.6, "DD-PBE0": 0.21, "HISS": 0.05, "HSE06, relaxed": 0.53}, {"member": "cell 5, site 77 (In2Zn2)", "r²SCAN": 0.0, "HSE06": -0.22, "DD-PBE0": -0.61, "HISS": -0.68, "HSE06, relaxed": -0.24}, {"member": "cell 6, site 131 (In3)", "r²SCAN": 0.4, "HSE06": 0.22, "DD-PBE0": -0.17, "HISS": -0.23, "HSE06, relaxed": 0.18}, {"member": "cell 7, site 160 (Ga2Zn)", "r²SCAN": 0.55, "HSE06": 0.34, "DD-PBE0": -0.06, "HISS": -0.16, "HSE06, relaxed": 0.32}, {"member": "cell 8, site 147 (InGa2Zn)", "r²SCAN": 0.4, "HSE06": 0.18, "DD-PBE0": -0.21, "HISS": -0.32, "HSE06, relaxed": 0.16}], "agreement": {"margin": 0.05, "all methods": {"on_each_member's_sign": {"agree": 0, "disagree": 5, "too_close_to_tell": 2}, "on_each_pair's_order": {"agree": 17, "disagree": 1, "too_close_to_tell": 3}}, "HSE06 against r²SCAN": {"on_each_member's_sign": {"agree": 5, "disagree": 1, "too_close_to_tell": 1}, "on_each_pair's_order": {"agree": 18, "disagree": 0, "too_close_to_tell": 3}, "mean_difference": -0.19, "mean_absolute_difference_as_percent_of_the_mean_size": 53.4, "mean_absolute_difference_in_changes_between_members_as_percent_of_their_mean_size": 15.9}, "DD-PBE0 against r²SCAN": {"on_each_member's_sign": {"agree": 1, "disagree": 5, "too_close_to_tell": 1}, "on_each_pair's_order": {"agree": 18, "disagree": 0, "too_close_to_tell": 3}, "mean_difference": -0.58, "mean_absolute_difference_as_percent_of_the_mean_size": 163.1, "mean_absolute_difference_in_changes_between_members_as_percent_of_their_mean_size": 16.8}, "HISS against r²SCAN": {"on_each_member's_sign": {"agree": 0, "disagree": 5, "too_close_to_tell": 2}, "on_each_pair's_order": {"agree": 17, "disagree": 1, "too_close_to_tell": 3}, "mean_difference": -0.673, "mean_absolute_difference_as_percent_of_the_mean_size": 189.2, "mean_absolute_difference_in_changes_between_members_as_percent_of_their_mean_size": 30.1}, "HSE06, relaxed against r²SCAN": {"on_each_member's_sign": {"agree": 5, "disagree": 1, "too_close_to_tell": 1}, "on_each_pair's_order": {"agree": 18, "disagree": 0, "too_close_to_tell": 3}, "mean_difference": -0.223, "mean_absolute_difference_as_percent_of_the_mean_size": 62.7, "mean_absolute_difference_in_changes_between_members_as_percent_of_their_mean_size": 12.7}}}, {"quantity": "the barrier of the lowest hop found at charge 0 (H moves among the metals), in eV", "methods_and_checks": ["Plane-wave PAW DFT, in periodic amorphous cells of about 72 metal atoms that a learned potential quenched and r²SCAN relaxed. r²SCAN found the structures, and the hybrids are single points there. DD-PBE0 has 1/ε∞ of exact exchange, and HISS is a double range-separated hybrid. \"HSE06, relaxed\" is no single point, but has each structure converged again in HSE06. At each charge DFT relaxed starting structures about the site, and for a full shell that stayed there a learned potential proposed more. The lowest form at the site was taken, which needn't be the lowest in the cell. Where hops were searched, it then settled, step by step, into any lower minimum that it reaches with its electrons kept, either over less than 0.2 eV or, if that minimum is no hop away, by a way no higher than its lowest hop. Values are for the settled form unless they say otherwise. At charge 0 only forms with both H on metals were searched, and others may lie lower. At +2, which was searched less widely, the pair is H₂, or one H on metal with a hydroxyl near it. A hop moves an O or H by over 1.5 Å to another site, or changes what an H is bonded to. It keeps any trapped electrons at every minimum and saddle on its way, and in r²SCAN has a barrier back of at least 0.15 eV. Its barrier is r²SCAN's highest saddle over the start, with no zero-point energy or correction for images. Where it has several, those within 0.1 eV of that one were tested too, and some lower ones, as where its prefactor is large. Its rate adds the waiting time over any of them that lengthens the wait by a quarter or more in some method. An untested one may still be the slowest. A rate is along that one way, and counts no time in any minimum but the start. A hop's end may fall further. A single hop may be undone, so these aren't the activation energies of diffusion. A hop is a site's lowest of its sort in r²SCAN, even where the defect would sooner ionise. A site has no value where none of that sort was converged, and may have none where its search suggests a lower one, so those that have one needn't be typical. Nor has it one in a method in which the hop is shallow, with a filled level at its start or a counted saddle over the conduction edge or within 0.3 eV of it. Against the RPA at the same structures, 36 barriers of defects with H were on average 12% lower in r²SCAN, and 7 to 8% in HSE06 and DD-PBE0, while HISS's scattered by 12%. For 24 of bare vacancies, the root mean square difference was 5% in HSE06 and DD-PBE0, 10% in r²SCAN and 14% in HISS. Converged again in cells eight times as large, in r²SCAN at the lower cutoff, 61 barriers moved by 0.10 eV (root mean square; 12% of their mean), and most where the defect rearranges the film widely. Nine more had saddles whose filled level lay over r²SCAN's conduction edge or within 0.3 eV of it, and at least four of those ionised. Even with their electrons kept at the defect, the nine fell by 25% on average (17% in HSE06 at those structures), and two by over 75%. We found no measured barrier or rate that is known to be this defect's, so these values are unchecked. Models of films' anneals and transistors' drift that were built on like calculations have missed their tests against measurements."], "members": [{"member": "cell 1, site 106 (In4)", "r²SCAN": 0.29, "HSE06": 0.3, "DD-PBE0": 0.31, "HISS": 0.35, "HSE06, relaxed": 0.3}, {"member": "cell 2, site 107 (In3Zn)", "r²SCAN": 0.43, "HSE06": 0.35, "DD-PBE0": 0.34, "HISS": 0.2, "HSE06, relaxed": 0.33}, {"member": "cell 3, site 146 (InGaZn)", "r²SCAN": 0.29, "HSE06": 0.31, "DD-PBE0": 0.32, "HISS": 0.37, "HSE06, relaxed": 0.33}, {"member": "cell 4, site 132 (InGaZn2)", "r²SCAN": 0.57, "HSE06": 0.5, "DD-PBE0": 0.5, "HISS": 0.5, "HSE06, relaxed": 0.49}, {"member": "cell 5, site 77 (In2Zn2)", "r²SCAN": 0.96, "HSE06": 0.89, "DD-PBE0": 0.89, "HISS": 0.85, "HSE06, relaxed": 0.89}, {"member": "cell 6, site 131 (In3)", "r²SCAN": 0.37, "HSE06": 0.45, "DD-PBE0": 0.47, "HISS": 0.57, "HSE06, relaxed": 0.45}, {"member": "cell 7, site 160 (Ga2Zn)", "r²SCAN": 0.73, "HSE06": 0.85, "DD-PBE0": 0.87, "HISS": 1.06, "HSE06, relaxed": 0.83}, {"member": "cell 8, site 147 (InGa2Zn)", "r²SCAN": 0.63, "HSE06": 0.65, "DD-PBE0": 0.67, "HISS": 0.78, "HSE06, relaxed": 0.64}], "agreement": {"margin": 0.05, "all methods": {"on_each_member's_sign": {"agree": 8, "disagree": 0}, "on_each_pair's_order": {"agree": 22, "disagree": 5, "too_close_to_tell": 1}}, "HSE06 against r²SCAN": {"on_each_member's_sign": {"agree": 8, "disagree": 0}, "on_each_pair's_order": {"agree": 22, "disagree": 1, "too_close_to_tell": 5}, "mean_difference": 0.00375, "mean_absolute_difference_as_percent_of_the_mean_size": 11.0, "mean_absolute_difference_in_changes_between_members_as_percent_of_their_mean_size": 31.1}, "DD-PBE0 against r²SCAN": {"on_each_member's_sign": {"agree": 8, "disagree": 0}, "on_each_pair's_order": {"agree": 22, "disagree": 1, "too_close_to_tell": 5}, "mean_difference": 0.0125, "mean_absolute_difference_as_percent_of_the_mean_size": 13.1, "mean_absolute_difference_in_changes_between_members_as_percent_of_their_mean_size": 35.9}, "HISS against r²SCAN": {"on_each_member's_sign": {"agree": 8, "disagree": 0}, "on_each_pair's_order": {"agree": 22, "disagree": 5, "too_close_to_tell": 1}, "mean_difference": 0.0513, "mean_absolute_difference_as_percent_of_the_mean_size": 28.8, "mean_absolute_difference_in_changes_between_members_as_percent_of_their_mean_size": 78.7}, "HSE06, relaxed against r²SCAN": {"on_each_member's_sign": {"agree": 8, "disagree": 0}, "on_each_pair's_order": {"agree": 23, "disagree": 1, "too_close_to_tell": 4}, "mean_difference": -0.00125, "mean_absolute_difference_as_percent_of_the_mean_size": 11.5, "mean_absolute_difference_in_changes_between_members_as_percent_of_their_mean_size": 32.4}}}, {"quantity": "the barrier of the lowest hop found at charge 0 (from two H on metals to one H on metal and a hydroxyl), in eV", "methods_and_checks": ["Plane-wave PAW DFT, in periodic amorphous cells of about 72 metal atoms that a learned potential quenched and r²SCAN relaxed. r²SCAN found the structures, and the hybrids are single points there. DD-PBE0 has 1/ε∞ of exact exchange, and HISS is a double range-separated hybrid. \"HSE06, relaxed\" is no single point, but has each structure converged again in HSE06. At each charge DFT relaxed starting structures about the site, and for a full shell that stayed there a learned potential proposed more. The lowest form at the site was taken, which needn't be the lowest in the cell. Where hops were searched, it then settled, step by step, into any lower minimum that it reaches with its electrons kept, either over less than 0.2 eV or, if that minimum is no hop away, by a way no higher than its lowest hop. Values are for the settled form unless they say otherwise. At charge 0 only forms with both H on metals were searched, and others may lie lower. At +2, which was searched less widely, the pair is H₂, or one H on metal with a hydroxyl near it. A hop moves an O or H by over 1.5 Å to another site, or changes what an H is bonded to. It keeps any trapped electrons at every minimum and saddle on its way, and in r²SCAN has a barrier back of at least 0.15 eV. Its barrier is r²SCAN's highest saddle over the start, with no zero-point energy or correction for images. Where it has several, those within 0.1 eV of that one were tested too, and some lower ones, as where its prefactor is large. Its rate adds the waiting time over any of them that lengthens the wait by a quarter or more in some method. An untested one may still be the slowest. A rate is along that one way, and counts no time in any minimum but the start. A hop's end may fall further. A single hop may be undone, so these aren't the activation energies of diffusion. A hop is a site's lowest of its sort in r²SCAN, even where the defect would sooner ionise. A site has no value where none of that sort was converged, and may have none where its search suggests a lower one, so those that have one needn't be typical. Nor has it one in a method in which the hop is shallow, with a filled level at its start or a counted saddle over the conduction edge or within 0.3 eV of it. Against the RPA at the same structures, 36 barriers of defects with H were on average 12% lower in r²SCAN, and 7 to 8% in HSE06 and DD-PBE0, while HISS's scattered by 12%. For 24 of bare vacancies, the root mean square difference was 5% in HSE06 and DD-PBE0, 10% in r²SCAN and 14% in HISS. Converged again in cells eight times as large, in r²SCAN at the lower cutoff, 61 barriers moved by 0.10 eV (root mean square; 12% of their mean), and most where the defect rearranges the film widely. Nine more had saddles whose filled level lay over r²SCAN's conduction edge or within 0.3 eV of it, and at least four of those ionised. Even with their electrons kept at the defect, the nine fell by 25% on average (17% in HSE06 at those structures), and two by over 75%. We found no measured barrier or rate that is known to be this defect's, so these values are unchecked. Models of films' anneals and transistors' drift that were built on like calculations have missed their tests against measurements."], "members": [{"member": "cell 1, site 106 (In4)", "r²SCAN": 0.31, "HSE06": 0.32, "DD-PBE0": 0.34, "HISS": 0.46, "HSE06, relaxed": 0.32}, {"member": "cell 2, site 107 (In3Zn)", "r²SCAN": 1.38, "HSE06": 1.47, "DD-PBE0": 1.51, "HISS": 1.7, "HSE06, relaxed": 1.46}, {"member": "cell 3, site 146 (InGaZn)", "r²SCAN": 0.64, "HSE06": 0.68, "DD-PBE0": 0.71, "HISS": 0.85, "HSE06, relaxed": 0.69}, {"member": "cell 4, site 132 (InGaZn2)", "r²SCAN": 1.21, "HSE06": 1.24, "DD-PBE0": 1.27, "HISS": 1.47, "HSE06, relaxed": 1.24}, {"member": "cell 5, site 77 (In2Zn2)", "r²SCAN": 0.69, "HSE06": 0.7, "DD-PBE0": 0.72, "HISS": 0.8, "HSE06, relaxed": 0.7}, {"member": "cell 6, site 131 (In3)", "r²SCAN": 1.12, "HSE06": 1.18, "DD-PBE0": 1.21, "HISS": 1.44, "HSE06, relaxed": 1.17}, {"member": "cell 7, site 160 (Ga2Zn)", "r²SCAN": 1.52, "HSE06": 1.73, "DD-PBE0": 1.78, "HISS": 1.99, "HSE06, relaxed": 1.71}, {"member": "cell 8, site 147 (InGa2Zn)", "r²SCAN": 0.62, "HSE06": 0.69, "DD-PBE0": 0.73, "HISS": 0.95, "HSE06, relaxed": 0.7}], "agreement": {"margin": 0.05, "all methods": {"on_each_member's_sign": {"agree": 8, "disagree": 0}, "on_each_pair's_order": {"agree": 24, "disagree": 1, "too_close_to_tell": 3}}, "HSE06 against r²SCAN": {"on_each_member's_sign": {"agree": 8, "disagree": 0}, "on_each_pair's_order": {"agree": 25, "disagree": 0, "too_close_to_tell": 3}, "mean_difference": 0.065, "mean_absolute_difference_as_percent_of_the_mean_size": 6.9, "mean_absolute_difference_in_changes_between_members_as_percent_of_their_mean_size": 13.5}, "DD-PBE0 against r²SCAN": {"on_each_member's_sign": {"agree": 8, "disagree": 0}, "on_each_pair's_order": {"agree": 25, "disagree": 0, "too_close_to_tell": 3}, "mean_difference": 0.0975, "mean_absolute_difference_as_percent_of_the_mean_size": 10.4, "mean_absolute_difference_in_changes_between_members_as_percent_of_their_mean_size": 15.8}, "HISS against r²SCAN": {"on_each_member's_sign": {"agree": 8, "disagree": 0}, "on_each_pair's_order": {"agree": 24, "disagree": 1, "too_close_to_tell": 3}, "mean_difference": 0.271, "mean_absolute_difference_as_percent_of_the_mean_size": 29.0, "mean_absolute_difference_in_changes_between_members_as_percent_of_their_mean_size": 26.4}, "HSE06, relaxed against r²SCAN": {"on_each_member's_sign": {"agree": 8, "disagree": 0}, "on_each_pair's_order": {"agree": 25, "disagree": 0, "too_close_to_tell": 3}, "mean_difference": 0.0625, "mean_absolute_difference_as_percent_of_the_mean_size": 6.7, "mean_absolute_difference_in_changes_between_members_as_percent_of_their_mean_size": 12.2}}}, {"quantity": "the barrier of the lowest hop found at charge 0 (from two H on metals to H₂), in eV", "methods_and_checks": ["Plane-wave PAW DFT, in periodic amorphous cells of about 72 metal atoms that a learned potential quenched and r²SCAN relaxed. r²SCAN found the structures, and the hybrids are single points there. DD-PBE0 has 1/ε∞ of exact exchange, and HISS is a double range-separated hybrid. \"HSE06, relaxed\" is no single point, but has each structure converged again in HSE06. At each charge DFT relaxed starting structures about the site, and for a full shell that stayed there a learned potential proposed more. The lowest form at the site was taken, which needn't be the lowest in the cell. Where hops were searched, it then settled, step by step, into any lower minimum that it reaches with its electrons kept, either over less than 0.2 eV or, if that minimum is no hop away, by a way no higher than its lowest hop. Values are for the settled form unless they say otherwise. At charge 0 only forms with both H on metals were searched, and others may lie lower. At +2, which was searched less widely, the pair is H₂, or one H on metal with a hydroxyl near it. A hop moves an O or H by over 1.5 Å to another site, or changes what an H is bonded to. It keeps any trapped electrons at every minimum and saddle on its way, and in r²SCAN has a barrier back of at least 0.15 eV. Its barrier is r²SCAN's highest saddle over the start, with no zero-point energy or correction for images. Where it has several, those within 0.1 eV of that one were tested too, and some lower ones, as where its prefactor is large. Its rate adds the waiting time over any of them that lengthens the wait by a quarter or more in some method. An untested one may still be the slowest. A rate is along that one way, and counts no time in any minimum but the start. A hop's end may fall further. A single hop may be undone, so these aren't the activation energies of diffusion. A hop is a site's lowest of its sort in r²SCAN, even where the defect would sooner ionise. A site has no value where none of that sort was converged, and may have none where its search suggests a lower one, so those that have one needn't be typical. Nor has it one in a method in which the hop is shallow, with a filled level at its start or a counted saddle over the conduction edge or within 0.3 eV of it. Against the RPA at the same structures, 36 barriers of defects with H were on average 12% lower in r²SCAN, and 7 to 8% in HSE06 and DD-PBE0, while HISS's scattered by 12%. For 24 of bare vacancies, the root mean square difference was 5% in HSE06 and DD-PBE0, 10% in r²SCAN and 14% in HISS. Converged again in cells eight times as large, in r²SCAN at the lower cutoff, 61 barriers moved by 0.10 eV (root mean square; 12% of their mean), and most where the defect rearranges the film widely. Nine more had saddles whose filled level lay over r²SCAN's conduction edge or within 0.3 eV of it, and at least four of those ionised. Even with their electrons kept at the defect, the nine fell by 25% on average (17% in HSE06 at those structures), and two by over 75%. We found no measured barrier or rate that is known to be this defect's, so these values are unchecked. Models of films' anneals and transistors' drift that were built on like calculations have missed their tests against measurements."], "members": [{"member": "cell 1, site 106 (In4)", "r²SCAN": 0.92, "HSE06": 1.09, "DD-PBE0": 1.15, "HISS": 1.39, "HSE06, relaxed": 1.08}, {"member": "cell 2, site 107 (In3Zn)", "r²SCAN": 1.12, "HSE06": 1.22, "DD-PBE0": 1.26, "HISS": 1.43, "HSE06, relaxed": 1.21}, {"member": "cell 3, site 146 (InGaZn)", "r²SCAN": 1.33, "HSE06": 1.47, "DD-PBE0": 1.52, "HISS": 1.78, "HSE06, relaxed": 1.49}, {"member": "cell 4, site 132 (InGaZn2)", "HSE06": 1.62, "DD-PBE0": 1.65, "HISS": 1.79, "HSE06, relaxed": 1.6}, {"member": "cell 5, site 77 (In2Zn2)", "r²SCAN": 1.37, "HSE06": 1.51, "DD-PBE0": 1.56, "HISS": 1.73, "HSE06, relaxed": 1.51}, {"member": "cell 7, site 160 (Ga2Zn)", "HSE06": 1.78, "DD-PBE0": 1.83, "HISS": 2.04, "HSE06, relaxed": 1.76}, {"member": "cell 8, site 147 (InGa2Zn)", "HSE06": 1.43, "DD-PBE0": 1.49, "HISS": 1.8, "HSE06, relaxed": 1.43}], "agreement": {"margin": 0.05, "all methods": {"on_each_member's_sign": {"agree": 7, "disagree": 0}, "on_each_pair's_order": {"agree": 15, "disagree": 1, "too_close_to_tell": 5}}, "DD-PBE0 against HSE06": {"on_each_member's_sign": {"agree": 7, "disagree": 0}, "on_each_pair's_order": {"agree": 19, "disagree": 0, "too_close_to_tell": 2}, "mean_difference": 0.0486, "mean_absolute_difference_as_percent_of_the_mean_size": 3.4, "mean_absolute_difference_in_changes_between_members_as_percent_of_their_mean_size": 4.4}, "HISS against HSE06": {"on_each_member's_sign": {"agree": 7, "disagree": 0}, "on_each_pair's_order": {"agree": 15, "disagree": 1, "too_close_to_tell": 5}, "mean_difference": 0.263, "mean_absolute_difference_as_percent_of_the_mean_size": 18.2, "mean_absolute_difference_in_changes_between_members_as_percent_of_their_mean_size": 29.8}, "HSE06, relaxed against HSE06": {"on_each_member's_sign": {"agree": 7, "disagree": 0}, "on_each_pair's_order": {"agree": 19, "disagree": 0, "too_close_to_tell": 2}, "mean_difference": -0.00571, "mean_absolute_difference_as_percent_of_the_mean_size": 0.8, "mean_absolute_difference_in_changes_between_members_as_percent_of_their_mean_size": 5.8}, "r²SCAN against HSE06": {"on_each_member's_sign": {"agree": 4, "disagree": 0}, "on_each_pair's_order": {"agree": 5, "disagree": 0, "too_close_to_tell": 1}, "mean_difference": -0.137, "mean_absolute_difference_as_percent_of_the_mean_size": 10.4, "mean_absolute_difference_in_changes_between_members_as_percent_of_their_mean_size": 13.9}}}]}